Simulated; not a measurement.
{"formula": "Y5ZrZn4", "space_group": "P4/mmm", "property": "relaxed structure and formation energy", "method": {"name": "r²SCAN", "program": "dft", "known_error": "On alloys and other crystals with few anions or none in our tests, it missed measured formation enthalpies by 0.05 eV per atom and volumes by 1.5% on average. Its competing phases and elements may have used any of our builds. Put on one zero, their energies agreed within 0.13 meV per atom in nine of ten, but about one magnetic run in fifty ended in another state."}, "notes": ["A learned potential took the relaxation's first steps, and DFT finished it. No distortion of lower symmetry was looked for, except any that an order of spins or orbitals brings, so the crystal may be unstable against one.", "The hull is built from a list of measured and predicted phases of these elements, in the same method. Most of those were relaxed by a learned potential and then loosely by DFT, which in a few left the potential's cell as it was.", "In our tests the cohesive energies of 22 transition metals missed by 0.4 eV per atom on average, and a compound carries its elements' errors in proportion.", "The states at the Fermi level are averaged over about 0.1 eV.", "A label such as Y1 counts that element's sites, in the structure's order.", "The formation energy is relative to hcp Y (ferromagnetic in r²SCAN, unlike the real metal; the moments lower that metal by about 40 meV per Y atom), ω-Zr (lower in r²SCAN than its usual form) and hcp Zn.", "Our list of phases has no other structure of this formula, so none was compared.", "r²SCAN can give a metal moments that are too large, or that the real one lacks, and can choose the wrong order."], "values": {"formation_energy_eV_per_atom": -0.273, "energy_above_hull_meV_per_atom": 40, "cohesive_energy_eV_per_atom": 3.49, "band_gap_eV": 0.0, "states_at_fermi_level_per_eV_per_atom": 0.91, "unenhanced_sommerfeld_coefficient_mJ_per_K2_per_mol_of_atoms": 2.14, "density_g_per_cm3": 5.57, "volume_Å3_per_atom": 23.77, "magnetic_order": "antiferromagnetic", "kind_of_order_is_decided_in_this_method": true, "net_moment_μB_per_formula_unit": 0.0, "dimensions_of_bonding": 3, "is_polar": false, "nearest_neighbours_Å": {"Y–Zn": 3.07, "Y–Zr": 3.39}, "neighbours": {"Y1": "8 Zn at 3.08 Å and 6 Y (4 at 3.53 and 2 at 3.59 Å)", "Y2": "8 Zn (4 at 3.07 and 4 at 3.09 Å) and 6 Y (4 at 3.53, 1 at 3.59 and 1 at 3.64 Å)", "Y3": "4 Zn at 3.09 Å, 4 Zr at 3.39 Å and 5 Y (4 at 3.53 and 1 at 3.64 Å)", "Zr": "8 Y at 3.39 Å and 4 Zr at 3.53 Å [cuboctahedron]", "Zn1": "8 Y (4 at 3.07 and 4 at 3.08 Å)", "Zn2": "8 Y at 3.09 Å"}, "shortest_distances_of_other_pairs_Å": {"Zn–Zn": 3.53}, "lowest_mixture_of_other_formulas": [{"formula": "YZn", "space_group": "Pm-3m", "share_of_atoms": 0.6, "formation_energy_eV_per_atom": -0.385, "structure_is_from": "the Materials Project"}, {"formula": "Y2Zn", "space_group": "Pnma", "share_of_atoms": 0.3, "formation_energy_eV_per_atom": -0.273, "structure_is_from": "OQMD"}, {"formula": "Zr", "share_of_atoms": 0.1}], "energy_above_that_mixture_meV_per_atom": 40}, "structure": {"cell": {"a": 3.534, "c": 19.04}, "sites": [["Y", "1a", 0, 0, 0], ["Y", "2g", 0, 0, 0.1887], ["Y", "2g", 0, 0, 0.3799], ["Zr", "1d", 0.5, 0.5, 0.5], ["Zn", "2h", 0.5, 0.5, 0.0945], ["Zn", "2h", 0.5, 0.5, 0.2842]], "relaxed_in": "r²SCAN", "before_relaxation": {"source": "a calculated one from the Alexandria database", "space_group": "P4/mmm", "cell": {"a": 3.53, "c": 19.154}, "sites": [["Y", "1a", 0, 0, 0], ["Y", "2g", 0, 0, 0.1891], ["Y", "2g", 0, 0, 0.3818], ["Zr", "1d", 0.5, 0.5, 0.5], ["Zn", "2h", 0.5, 0.5, 0.0952], ["Zn", "2h", 0.5, 0.5, 0.2842]]}}, "run_times": {"relaxation_and_ground_state": ["The learned potential PET-MAD, first guess at the structure, which DFT may not use (10 atoms): 12 s on 4 vCPUs (Intel Xeon).", "r²SCAN single point, 16 runs: from 9 s (10 atoms, 128 k-points, light settings) to 31 s (20 atoms, 64 k-points, spin-polarised, light settings) on 4 vCPUs (AMD EPYC), summing to 4.8 min.", "r²SCAN single point, 4 runs (20 atoms, spin-polarised): from 14 s (81 k-points, light settings) to 34 s (200 k-points) on 16 vCPUs (AMD EPYC), summing to 91 s.", "r²SCAN relaxation, 5 runs (spin-polarised): from 20 s (10 atoms, 162 k-points, 5 steps) to 38 s (20 atoms, 200 k-points, 4 steps) on 16 vCPUs (AMD EPYC), summing to 2.0 min.", "r²SCAN single point with band energies (20 atoms, 200 k-points, bands at 74 k-points, spin-polarised): 55 s on 16 vCPUs (AMD EPYC).", "Together these used 91 vCPU-minutes."]}}